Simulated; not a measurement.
{"formula": "Nb4SnC2N", "space_group": "P-6m2", "property": "electric field gradients and quadrupole couplings", "method": {"name": "r²SCAN", "program": "our DFT code", "known_error": "In our tests on 74 crystals, 83 quadrupole couplings of various elements lay typically 10% from the measured ones, and within 25% four times in five, though small ones can be far off."}, "notes": ["The gradients are for atoms at rest. Vzz is the tensor's principal value of largest size. A coupling is the size of eQVzz/h, for the isotope's tabulated quadrupole moment Q (Stone, IAEA, INDC(NDS)-0833, 2021). A site's number counts its element's sites in the structure's order.", "Spin–orbit coupling is left out, which can move the gradients at and beside Sn. In our tests it moved some heavy elements' by next to nothing, and Bi's in Bi₂Se₃ by over half."], "caution": "Some of these results are doubtful; see the notes after them.", "values": {"sites": {"Nb1": {"Vzz_1e21_V_per_m2": -2.23, "asymmetry": 0.0, "Vzz_axis": "along c", "isotope": "93Nb", "quadrupole_coupling_size_MHz": 17.2, "highest_NQR_line_MHz": 2.87}, "Nb2": {"Vzz_1e21_V_per_m2": 3.44, "asymmetry": 0.0, "Vzz_axis": "along c", "isotope": "93Nb", "quadrupole_coupling_size_MHz": 26.6, "highest_NQR_line_MHz": 4.43}, "Sn": {"Vzz_1e21_V_per_m2": -27.1, "asymmetry": 0.0}, "C": {"Vzz_1e21_V_per_m2": 0.39, "asymmetry": 0.0}, "N": {"Vzz_1e21_V_per_m2": -0.5, "asymmetry": 0.0, "isotope": "14N", "quadrupole_coupling_size_MHz": 0.248, "highest_NQR_line_MHz": 0.186}}}, "structure": {"cell": {"a": 3.183, "c": 12.348}, "sites": [["Nb", "2g", 0, 0, 0.3837], ["Nb", "2h", "1/3", "2/3", 0.1947], ["Sn", "1a", 0, 0, 0], ["C", "2i", "2/3", "1/3", 0.286], ["N", "1d", "1/3", "2/3", 0.5]], "relaxed_in": "r²SCAN", "starting_structure": "a calculated one from the Open Quantum Materials Database"}, "ground_state": {"method": "r²SCAN", "program": "our DFT code", "energy_above_hull_meV_per_atom": 64, "magnetic_order": "none"}, "repeats": [{"of": "a calculation of field gradients", "report": ["Electric field gradients at Nb, by VASP in r²SCAN, for the crystal at rest. Vzz is the tensor's principal value of largest size, in 10²¹ V/m², and η its asymmetry. C_Q is the size of eQVzz/h, for ⁹³Nb, which has spin 9/2 and Q = −320 mb. Every atom is held where it was in our DFT code's calculation of the field gradients.", "Nb1: Vzz = −2.36 along c and η = 0, so ⁹³Nb has C_Q = 18.3 MHz and its highest NQR line at 3.04 MHz.", "Nb2: Vzz = +3.56 along c and η = 0, so ⁹³Nb has C_Q = 27.6 MHz and its highest NQR line at 4.59 MHz.", "Of these sites Nb2 counts, since its gradient is the largest.", "Vzz at other sites: Sn −26.2, C +0.41, N −0.54.", "Spin–orbit coupling is left out, which can move the gradients at and beside Sn.", "In our tests in r²SCAN, gradients of over 10²¹ V/m² differed between the two codes by 2.5% in the median, and by 14% or more at one site in ten.", "The number of sites follows from the structure, which the repeat holds, so it isn't checked."]}], "notes_on_the_results": {"notes": ["By Löwdin's projections, Nb1's d orbitals hold 3.90 electrons, and dxy + dx²−y² − (dxz + dyz)/2 − dz² is −0.03, with z along the axis of Vzz; Nb2's d orbitals hold 4.23 electrons, and dxy + dx²−y² − (dxz + dyz)/2 − dz² is −0.04, with z along the axis of Vzz. These counts move charge from anions to cations, so they compare only between sites with like neighbours, and to about 0.03 electron. A positive imbalance makes Vzz more positive, but uneven p orbitals, which aren't counted, often outweigh it.", "At Sn, C and N, a coarser mesh of k-points may change the gradient by up to a quarter, or by 0.04 × 10²¹ V/m² where it is small."]}, "run_times": {"this_property": ["Our DFT code, r²SCAN single point with electric field gradients (8 atoms, 4,732 k-points): 15 s on 16 vCPUs (AMD EPYC).", "Our DFT code, r²SCAN single point with electric field gradients (8 atoms, 2,400 k-points): 32 s on 4 vCPUs (AMD EPYC).", "Our DFT code, r²SCAN single point (8 atoms, 1,024 k-points): 13 s on 4 vCPUs (AMD EPYC).", "Together these used 7.0 vCPU-minutes."]}}